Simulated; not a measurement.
{"property": "binding of a point defect to a dislocation", "host": "SiC", "host_structure": "4H", "dislocation": "basal 90° Shockley partial", "burgers_vector": "1/3⟨1-100⟩, 1.78 Å long", "line": "⟨11-20⟩", "glide_plane": "(0001)", "core": "Si core", "form": "glide set, with the double-period reconstruction", "defect": "Si vacancy", "series": ["Substitutes for Si, and its vacancy, at the basal 90° Shockley partial (Si core; double period) in 4H-SiC, by defect", "Si vacancy at the dislocations of 4H-SiC, by dislocation"], "definition": "The defect's energy in the perfect crystal less that at its best place found at the core, each over the same cell without it, so that a positive value means attraction. The defect is defined by the atoms added and removed, and may take any shape. The main value has the Fermi level at the middle of each method's own gap, and on each side the charge that HSE06 makes stable there, among those found. The cores' own bands keep their filling.", "cell": "A periodic cell of 896 atoms, 12.3 Å long along the line, has two straight dislocations of opposite sign, joined by a ribbon of single Shockley stacking fault. Each lies 19 Å from the nearest other, and the cell was strained to cancel its mean stress, except along the line. The two cores are chemically unlike. One dislocation takes the defect.", "method": "Plane-wave PAW DFT in our DFT code, at 0 K, with no vibrations or spin–orbit coupling. Every run has a cutoff of 330 eV (the middle of its fade, and below the program's default for many elements) and Gaussian smearing of 0.01 eV. r²SCAN relaxed the structures, at its own lattice. The values in HSE06 and a dielectric-dependent r²SCAN hybrid (15.1% exact exchange, which is 1/ε∞ in r²SCAN) are single points on those. Each supercell's energy follows our DFT code's search for lower electronic states, magnetic ones included. The reference is a perfect supercell of 896 atoms with the same length along the line. Forces are under 0.02 eV/Å, at the k-point (¼, ¼, ¼). Charged cells have Kumagai and Oba's correction, with r²SCAN's static permittivity (a mean of 10.0), and the two cells are aligned by the potential at the atoms farthest from the cores. A charge counts only where our own test finds its carriers bound to the defect, and not spread through the cell or along a core. A carrier that only a hybrid's own relaxation would trap is missed.", "search": "At the core the learned potential PET-MAD made 64 relaxations, from unlike sites and from random leaps. At each charge of the main search another learned potential relaxed 44 starts. In 128 more in all, a neighbour had filled the vacancy. DFT relaxed 24 structures: the lowest of those and some sites picked for their strain or bonding, and at other charges its own lowest and some with a bond opened. The perfect crystal was searched likewise, with 20 in DFT.", "known_errors": "This kind of calculation missed its small check against measurements. In Si, r²SCAN binds neutral O 44% and neutral B 90% more strongly than measured, and neutral Au 53% more weakly, though measurements average over sites. A weaker check of sites, mostly against images of nitride alloys, passed with 9 of 10: in eight cases in GaN, AlN and diamond (four from one experiment) r²SCAN puts the solute on the observed side of the core, as its size alone would, and in GaN it picks the dislocation that gathers more Al, but not the one that gathers more Mg. Binding energies in other hosts, and the charge levels, are unchecked. In 15 repeats, a cell with 1.8 times the atoms changed r²SCAN's binding by 0.025 eV (3%) on average, and by up to 0.08 eV (20%) for a charged dopant in GaAs. In 5, a longer line changed it by 0.016 eV (1%) on average. In 29 random cases, two searches from different seeds, one twice as wide and neither with exchanges of atoms, gave main values within 0.05 eV in 25. For a vacancy and an interstitial in SiC they differed by 0.6 and 0.7 eV (19 and 66%). In 6 cases the energy at some charge differed by over 0.1 eV, so the other charges and the levels are less sure. On 67 bindings in 14 semiconductors, r²SCAN in VASP differed by 0.024 eV (2%) on average, and at most by 0.18 eV (43%), for Cu in InP. That leaves out five in which VASP ended in another spin state, and those in which it gave no value. In 58 tests of r²SCAN, PBEsol and RPBE on small cells, these settings gave forces within 0.5% of those at 600 eV with the default cores.", "charge": {"at_the_core": 1, "in_the_perfect_crystal": 1}, "binding_energy_eV": {"r²SCAN": 3.47, "HSE06": 3.35, "dielectric-dependent r²SCAN hybrid": 3.54}, "by_charge": {"+2": {"r²SCAN at the core": "2 Si at 1.63–1.88 Å from the defect's middle, 0.0 μB", "r²SCAN in the perfect crystal": "3 Si + 1 C at 1.92–2.37 Å from the defect's middle, 0.0 μB", "binding_eV": {"r²SCAN": 3.32, "HSE06": 3.18}}, "+1": {"r²SCAN at the core": "2 Si at 1.63–1.87 Å from the defect's middle, 1.0 μB", "r²SCAN in the perfect crystal": "3 Si + 1 C at 1.90–2.35 Å from the defect's middle, 1.0 μB", "binding_eV": {"r²SCAN": 3.47, "HSE06": 3.35}}, "0": {"r²SCAN at the core": "3 Si at 1.53–2.02 Å from the defect's middle, 2.0 μB", "r²SCAN in the perfect crystal": "3 Si at 1.78–1.95 Å from the defect's middle, 2.0 μB", "binding_eV": {"r²SCAN": 4.0}}, "−1": {"r²SCAN at the core": "2 C + 1 Si at 1.65–2.09 Å from the defect's middle, 1.0 μB", "r²SCAN in the perfect crystal": "4 C at 2.04–2.05 Å from the defect's middle, 3.0 μB", "binding_eV": {"r²SCAN": 3.55, "HSE06": 3.71}}, "−2": {"r²SCAN at the core": "2 C + 1 Si at 1.65–2.07 Å from the defect's middle, 0.0 μB", "r²SCAN in the perfect crystal": "4 C at 2.04–2.07 Å from the defect's middle, 2.0 μB", "binding_eV": {"r²SCAN": 3.49, "HSE06": 3.72}}, "−3": {"r²SCAN at the core": "not calculated", "r²SCAN in the perfect crystal": "4 C at 2.06–2.08 Å from the defect's middle, 1.0 μB"}}, "charge_levels": {"about": "Transitions between the charges that count, in eV above the perfect crystal's valence edge, so with no shallow, hydrogen-like ones. HSE06 has only the charges that r²SCAN makes stable in or near its gap, at the core or in the crystal. The core's are given only within the window in which the clean core stays neutral, as judged by the clean array's bands and by opening a bond to trap two carriers.", "r²SCAN": {"crystal's_gap": 2.61, "in_the_perfect_crystal": {"+2/+1": 0.93, "+1/−1": 1.42, "−1/−2": 2.01, "−2/−3": 2.33}, "window": [0.48, 2.4], "at_the_core": {"+2/+1": 0.78, "+1/0": 1.2, "0/−1": 1.56, "−1/−2": 2.07}, "binding_eV_with_the_Fermi_level_at_the_window's_ends": [3.32, 3.42]}, "HSE06": {"crystal's_gap": 3.14, "in_the_perfect_crystal": {"+2/+1": 1.31, "+1/−1": 2.05, "−1/−2": 2.41, "−2/−3": 2.68}, "window": [0.6, 2.91], "at_the_core": {"+2/+1": 1.15, "+1/0": 1.61, "0/−1": 2.13, "−1/−2": 2.39}, "binding_eV_with_the_Fermi_level_at_the_window's_ends": [3.18, 3.49]}}, "structures_in_r²SCAN": {"about": "Of the main states. Atoms are given in Å from the middle of the defect, with z along the line, and at the core y normal to (0001). The crystal's nearest neighbours are 1.89 Å apart.", "clean_core": {"period_ang": 6.16, "in_6.16_ang_of_line": {"rings_of_3_4_5_or_7_atoms": {"5": 4, "7": 8}, "atoms_without_their_four_usual_neighbours": {"Si bonded to 3 C and 1 Si": 4}}, "shortest_and_longest_bonds_ang": {"Si–C": [1.83, 2.04], "Si–Si": [2.33, 2.33]}, "least_and_greatest_bond_angle_deg": [94, 134]}, "at_the_core": {"ang_from_the_core's_middle": 0.7, "side": "level with its middle", "nearest_atoms": "2 Si at 1.63–1.87 Å from the defect's middle", "moment_added_to_the_cell_muB": 1.0, "charge_correction_eV": 0.07, "shape": "An atom of the other element has filled the vacancy, which leaves an antisite and a vacancy of that element.", "atoms": ["Si -0.70 0.65 -1.32", "Si 1.69 0.74 -0.33", "Si -0.64 -2.05 -0.21", "C -0.17 1.00 2.18", "C 1.21 -2.43 -0.23", "C 2.47 0.04 1.22", "C -0.54 2.40 1.55", "Si -2.96 0.70 -0.27", "C -0.60 2.55 -1.63", "C 2.50 0.04 -1.85", "Si 2.19 -1.84 1.32", "C -1.60 -2.42 1.33", "C -1.11 0.15 3.01", "C 1.94 2.58 -0.20", "Si 1.66 0.83 2.71", "C -1.20 -0.02 -3.08", "Si 2.20 -1.84 -1.80"]}, "in_the_perfect_crystal": {"nearest_atoms": "3 Si + 1 C at 1.90–2.35 Å from the defect's middle", "moment_added_to_the_cell_muB": 1.0, "charge_correction_eV": 0.08, "shape": "An atom of the other element has filled the vacancy, which leaves an antisite and a vacancy of that element.", "atoms": ["Si 1.77 0.69 0.00", "Si -0.89 0.69 1.54", "Si -0.89 0.69 -1.55", "C 0.00 -2.35 0.00", "C 1.56 -2.54 0.00", "C -0.78 -2.53 -1.36", "C -0.78 -2.53 1.36", "C 2.61 0.00 -1.52", "C 2.61 0.00 1.52", "C -2.62 0.00 1.51", "C -2.62 0.00 -1.51", "C 0.01 0.00 -3.04", "C 0.01 0.00 3.04", "C 1.76 2.54 0.00", "C -0.88 2.54 1.53", "C -0.88 2.54 -1.53"]}}, "run_times": ["r²SCAN relaxation of the host alone in the dipole's cell, with a search for lower electronic states, in our DFT code (896 atoms): 516 s on 32 vCPUs (AMD EPYC).", "a search of a defect's sites and shapes, with the learned potential PET-MAD, 2 runs (896 atoms): 206 to 489 s each on 16 vCPUs (AMD EPYC).", "r²SCAN relaxation of the defect in the dipole's cell, with a search for lower electronic states, in our DFT code, 24 runs (895 atoms): 610 to 5,405 s each on 32 vCPUs (AMD EPYC, Intel Xeon).", "relaxations with a learned potential, and not DFT, 21 runs (895 atoms): 8 to 22 s each on one shared H100.", "HSE06 single point of the defect in the dipole's cell, with a search for lower electronic states, in our DFT code, 4 runs (895 atoms): 59 to 67 s each on one H200.", "HSE06 single point of the host alone in the dipole's cell, with a search for lower electronic states, in our DFT code (896 atoms): 58 s on one H200.", "HSE06 single point of the defect in the dipole's cell, with a search for lower electronic states, in our DFT code (895 atoms): 66 s on one H100.", "r²SCAN relaxation of carriers that the clean core traps, in the dipole's cell, with a search for lower electronic states, in our DFT code, 2 runs (896 atoms): 600 to 648 s each on 32 vCPUs (AMD EPYC).", "HSE06 single point of carriers that the clean core traps, in the dipole's cell, with a search for lower electronic states, in our DFT code (896 atoms): 62 s on one H200.", "dielectric-dependent r²SCAN hybrid single point of the defect in the dipole's cell, with a search for lower electronic states, in our DFT code (895 atoms): 77 s on one H200.", "dielectric-dependent r²SCAN hybrid single point of the host alone in the dipole's cell, with a search for lower electronic states, in our DFT code (896 atoms): 86 s on one H100.", "r²SCAN relaxation of the host alone in the perfect supercell, with a search for lower electronic states, in our DFT code (896 atoms): 455 s on 32 vCPUs (AMD EPYC).", "r²SCAN relaxation of the defect in the perfect supercell, with a search for lower electronic states, in our DFT code, 20 runs (895 atoms): 672 to 6,357 s each on 32 vCPUs (AMD EPYC, Intel Xeon).", "HSE06 single point of the defect in the perfect supercell, with a search for lower electronic states, in our DFT code, 2 runs (895 atoms): 60 to 63 s each on one H100.", "HSE06 single point of the host alone in the perfect supercell, with a search for lower electronic states, in our DFT code (896 atoms): 61 s on one H200.", "HSE06 single point of the defect in the perfect supercell, with a search for lower electronic states, in our DFT code, 3 runs (895 atoms): 65 to 100 s each on one H200.", "dielectric-dependent r²SCAN hybrid single point of the defect in the perfect supercell, with a search for lower electronic states, in our DFT code (895 atoms): 86 s on one H100.", "dielectric-dependent r²SCAN hybrid single point of the host alone in the perfect supercell, with a search for lower electronic states, in our DFT code (896 atoms): 88 s on one H100."]}